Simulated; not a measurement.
{"formula": "K3YF6", "space_group": "P2_1/c", "property": "the electronic and static permittivities, Born charges and optical vibrations at Γ", "method": {"name": "the dielectric response, starting from the crystal as relaxed in PBE0", "program": "our DFT code", "run_in": "PBE0", "as_run": ["Our DFT code calculated the response to a field and the vibrations at Γ by perturbation theory in PBE0, for the relaxed crystal. The force constants come from a coarser k-mesh than usual, and are corrected by the change that r²SCAN shows between the two."], "by_quantity": ["birefringence: PBE0, of the electrons alone, at long wavelengths; in size", "refractive index: PBE0, of the electrons alone, at long wavelengths"], "in_general": "Perturbation theory gives the electronic permittivity and, except in most magnets, the Born charges. Where it can't take the ground state's functional, another stands in. Harmonic vibrations give the ions' part. Against measurements, r²SCAN's electronic permittivity was typically 5% off (HSE06's 2%), at worst 31% high or 66% low, and the top frequency 3%. Across 120 crystals, r²SCAN's static permittivity was typically 4% off below 20, and 21% above. Our DFT code gives the electrons' response and force constants. A repeat uses VASP. Our own scripts take slopes where runs give only forces or Berry phases, impose symmetry and sum rules, find the modes, and apply Gonze and Lee's formulas."}, "notes": ["Our DFT code calculated the response to a field and the vibrations at Γ by perturbation theory in PBE0, for the relaxed crystal. The force constants come from a coarser k-mesh than usual, and are corrected by the change that r²SCAN shows between the two."], "caution": "Some of these results are doubtful; see the notes after them.", "structure": {"cell": {"a": 6.347, "b": 6.589, "c": 10.999, "beta": 124.34}, "sites": [["K", "2a", 0, 0, 0], ["K", "4e", 0.2248, 0.0511, 0.7427], ["Y", "2d", 0.5, 0, 0.5], ["F", "4e", 0.1736, 0.1784, 0.4503], ["F", "4e", 0.2529, 0.7338, 0.4236], ["F", "4e", 0.3962, 0.0633, 0.2784]], "relaxed_in": "PBE0", "starting_structure": "a calculated one from the Materials Project"}, "values": {"electronic_permittivity": 1.87, "static_permittivity": null, "refractive_index": 1.368, "birefringence": 0.007, "lowest_optical_vibration_at_Γ_in_cm⁻¹": 36, "highest_vibration_at_Γ_without_the_longitudinal_shift_in_cm⁻¹": 460, "highest_vibration_at_Γ_with_the_longitudinal_shift_in_cm⁻¹": 464}, "notes_on_the_results": {"notes": ["Electronic permittivity ε∞, with the ions held: 1.87 along b, and from 1.86 to 1.88 in the plane of a and c, with a mean of 1.87. Well below the gap and above the vibrations, the mean gives a refractive index of 1.368, and the birefringence is 0.007.", "Born charges in e, as means over directions: K1 +1.18, K2 +1.15, Y +3.33, F1 −1.14 (principal values −1.61, −0.92 and −0.89), F2 −1.14 (principal values −1.64, −0.91 and −0.86), F3 −1.13 (principal values −1.58, −0.97 and −0.84).", "The static permittivity is too unsure to count as a result. It rests on a polar vibration so soft, at 36 cm⁻¹, that a small error in the forces would change it by more than a fifth. As calculated, the static permittivity would be 7.66 along b, and from 6.80 to 20.7 in the plane of a and c, with a mean of 11.7. The polar vibrations' mean frequency, weighted by what each adds and taken over inverse squares, is only roughly 47 cm⁻¹.", "Optical vibrations at Γ, without the longitudinal shift, run from 36 to 460 cm⁻¹, and number 57. The lowest one's kinetic energy is 60% F, 24% K and 17% Y, and the highest one's 100% F. With the field that a long polar wave brings, the highest frequency in any direction is 464 cm⁻¹, and that vibration's kinetic energy is 70% F and 27% Y."], "on_the_method": {"caveats": ["The static permittivity is too unsure to count as a result. It rests on a polar vibration so soft, at 36 cm⁻¹, that a small error in the forces would change it by more than a fifth."]}}, "run_times": {"this_calculation": ["Our DFT code, PBE0 DFPT Γ-point phonons with their ground state (20 atoms, 12 k-points): 27 min on 16 vCPUs (AMD EPYC).", "Our DFT code, r²SCAN DFPT Γ-point phonons with their ground state, 2 runs (20 atoms): 15 s (12 k-points) and 27 s (24 k-points) on 16 vCPUs (AMD EPYC).", "Our DFT code, PBE0 single point (20 atoms, 8 k-points): 16 s on 16 vCPUs (AMD EPYC).", "Our DFT code, PBE0 DFPT permittivity and Born charges with their ground state (20 atoms, 8 k-points): 3.4 min on 16 vCPUs (AMD EPYC).", "Together these used 8.3 vCPU-hours."]}}